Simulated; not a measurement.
{"film": "amorphous HfAl₂O₅", "guest": "W", "charge": "0", "method": "Plane-wave PAW DFT in our DFT code, at Γ, in fixed periodic cells with one added atom of the guest. Many starts were proposed by a learned potential, and r²SCAN found every structure here, with a cutoff of 330 eV, coarse grids and a held total spin. Energies are single points at those structures, with a free spin and the program's search for lower electronic states, in r²SCAN, r²SCAN+rVV10 and PBEsol at 570 eV, and in HSE06 and DD-PBE0 at 510 eV. (The cutoffs are smooth, and the program's warnings quote their upper ends, 10% higher.) Another method may prefer another site, spin or path than r²SCAN's. DD-PBE0 is PBE0 with 1/ε∞ of exact exchange, here 0.3. A full shell with a wide gap was tested for a magnetic state only in r²SCAN. There is no spin–orbit coupling, and no thermal or zero-point term. A cell's highest filled and lowest empty Kohn–Sham levels are given where they lie at the guest, shifted for its images, which can put them outside the gap.", "cells": "The film is modelled by 6 periodic cells, with no surface, which were chosen from 8 for a low energy and a wide gap. First the learned potential PET-MAD-S 1.6 quenched them from the melt at a median rate of about 70 K/ps, with springs to keep hot anions from pairing. r²SCAN, in an earlier build of our DFT code, then aged each by keeping whichever of over 100 local disturbances lowered it, and r²SCAN+rVV10 relaxed it to zero stress. This record uses 2 of them.", "check_against_measurements": "This film and charge haven't been checked. In the method's main check, which it missed, singly charged ions' barriers in SiO₂ and As₂Se₃ were about a quarter too low. Six looser comparisons were from 56% too low to 31% too high, and four disputed or doubtful measurements were missed by factors of 2 to 9.", "known_errors": "Cells' barriers scatter by a median 21% of their mean. A missed chain leaves a barrier too high, and a missed site too low. Searched twice as hard from another seed, 11 barriers under 2.8 eV moved by a mean of 7% (37% at worst). Higher ones are usually too high: 11 moved by a mean of 12% (39% at worst), mostly downwards. The RPA, at r²SCAN's structures, differed from 113 full shells' barriers by a mean of 4%, and VASP's r²SCAN from 14 barriers by 1%. In cells four times as large, 9 barriers at charge +1 moved by a mean of 1.4%, and 3 other saddles weren't found again. Real films have rarer and deeper traps, and other defects, than a few small cells do.", "film_alone": {"atoms_in_a_cell": {"Al": 28, "Hf": 14, "O": 70}, "density_g_per_cm3": 5.83, "r²SCAN_permittivity_at_Γ_as_a_median_of_three_cells": {"static": 13.56, "optical": 3.38}, "gap_at_Γ_eV": {"r²SCAN": 4.77, "r²SCAN+rVV10": 4.72, "PBEsol": 4.12, "HSE06": 5.89, "DD-PBE0": 7.15}}, "definitions": "A cell's barrier is the highest top on the lowest chain of hops found that takes the guest from its lowest site to a site at least 10 Å away, and counts from the lowest site. The search, in r²SCAN, pulled the guest from the low sites in many directions, ran elastic bands between some of them, converged the saddles that mattered, and relaxed to both sides of each. The other methods were run only at the first site and r²SCAN's one or two highest tops, so they can miss their own highest. It's that atom's own barrier, with no field and no other defect. The charge is the whole cell's, and the barrier has no correction for its images. The film's strain energy is that of its atoms as they stand, with the guest taken away, over the untouched film. Its lasting change compares the last site with the first, each emptied and relaxed. Two of the film's atoms count as bonded up to 0.33 Å over their covalent radii's sum, unless both are Si, Ge, B or P and they share two or more N, O or C neighbours. A bond is listed as broken or made only if their distance also changes by over 0.5 Å, and a metal's contacts with metals, Si or Ge aren't listed.", "this_charge's_mean_energy_over_the_stablest_at_mid-gap_eV": {"HSE06": 3.89}, "methods_spread_percent_of_r²SCAN's": 11, "methods_agree_on_the_cells'_order": true, "by_cell": {"cell 1": {"search": "5 paths that a learned potential proposed, 341 pulls and 23 bands met 265 sites and 46 converged saddles, in 22,216 force calls, of which the last 9,621 gained little or nothing.", "r²SCAN": {"lowest_site": {"film's_bonds_changed": {"broken": {"Al–O": 6, "Hf–O": 4}, "made": {"Al–O": 2, "Hf–O": 7}}, "neighbours_Å": "O 2.06, O 2.12, O 2.14, O 2.16, O 2.28, O 2.29, Hf 2.67, Hf 2.68", "guest's_Bader_charge_e": 1.07, "cell's_moment_μB": 0, "highest_filled_level": {"over_the_film's_valence_edge_eV": 2.8, "share_on_the_guest": 0.43}, "film's_strain_energy_eV": 3.66, "atoms_within_3.6_Å_of_the_guest_xyz": "O 0.04 0.29 2.04; O -1.30 1.45 -0.83; O 1.45 0.59 -1.46; O -0.76 -1.74 -1.03; O 0.75 2.06 0.62; O 1.41 -1.79 0.23; Hf -2.47 -0.37 -0.93; Hf -1.33 1.87 1.38; Hf -0.96 -2.43 1.00; Al 1.71 1.29 2.04; Hf 1.06 2.59 -1.65; Al -0.16 -2.05 -2.68; O -2.85 -1.84 0.56; Al 3.06 -1.39 0.74; O 3.10 0.25 1.49"}, "highest_top": {"distance_from_the_lowest_site_Å": 7.1, "film's_bonds_changed_since_then": {"broken": {"Al–O": 6, "Hf–O": 4}, "made": {"Al–O": 7, "Hf–O": 6}}, "neighbours_Å": "O 1.91, O 2.06, O 2.17, O 2.23, Al 2.45", "guest's_Bader_charge_e": 0.13, "cell's_moment_μB": 0.0, "guest's_Hirshfeld_moment_μB": 0.04, "highest_filled_level": {"over_the_film's_valence_edge_eV": 3.52, "share_on_the_guest": 0.48}, "lowest_empty_level": {"over_the_film's_valence_edge_eV": 4.68, "share_on_the_guest": 0.36}, "film's_strain_energy_eV": 8.4, "atoms_within_3.6_Å_of_the_guest_xyz": "O -0.77 0.11 -1.75; O 1.77 -0.90 0.56; O -0.27 -2.00 -0.79; O 0.30 0.69 2.10; Al 0.51 2.32 -0.60; Al -2.09 1.34 -1.09; Al -2.06 -1.86 -0.24; Al 0.25 -1.26 -2.57; Al 1.34 -2.63 -0.30; O 2.42 1.82 0.01; O -3.25 -0.43 -0.57; O 0.11 3.24 0.87; O 1.85 -2.04 -1.97; O -1.02 2.87 -1.49; Al 0.87 -0.53 3.24; Hf 3.41 0.27 0.83; O -1.85 -2.66 1.39"}, "hops": [{"top_eV": 4.66, "top_is": "the highest point of a pull or a band, as no saddle converged", "neighbours_at_the_top_Å": "O 2.04, O 2.11, O 2.21, O 2.22, Al 2.31, O 2.32", "next_site_eV": 2.9, "neighbours_there_Å": "O 2.05, O 2.18, O 2.20, O 2.22, Al 2.35, O 2.37, O 2.54, Hf 2.65", "guest_moves_Å": 2.7, "film's_largest_move_Å": 0.8}, {"top_eV": 3.7, "top_is": "the highest point of a pull or a band, as no saddle converged", "neighbours_at_the_top_Å": "O 1.96, O 2.13, O 2.29, Al 2.37, O 2.50, O 2.53, Hf 2.58", "next_site_eV": 0.54, "neighbours_there_Å": "O 2.05, O 2.15, O 2.16, O 2.21, Al 2.52, O 2.63, Al 2.75", "guest_moves_Å": 2.3, "film's_largest_move_Å": 2.0, "lesser_sites_passed": 2}, {"top_eV": 4.17, "neighbours_at_the_top_Å": "O 2.12, O 2.15, O 2.15, O 2.20, O 2.26, O 2.77, O 2.83", "next_site_eV": 3.06, "neighbours_there_Å": "O 2.11, O 2.19, O 2.22, O 2.23, O 2.25, Al 2.62", "guest_moves_Å": 2.3, "film's_largest_move_Å": 1.0, "lesser_sites_passed": 3}, {"top_is": "the highest point of a pull or a band, as no saddle converged", "neighbours_at_the_top_Å": "O 1.91, O 2.06, O 2.17, O 2.23, Al 2.45", "next_site_eV": 2.13, "neighbours_there_Å": "O 2.02, O 2.10, O 2.17, O 2.19, Al 2.49, O 2.56", "guest_moves_Å": 0.9, "film's_largest_move_Å": 2.1, "lesser_sites_passed": 1}, {"top_eV": 3.59, "neighbours_at_the_top_Å": "O 1.98, O 2.07, O 2.22, O 2.31, Al 2.44, O 2.60", "next_site_eV": 2.42, "neighbours_there_Å": "O 1.88, O 1.96, O 2.17, O 2.45, Al 3.17", "guest_moves_Å": 2.6, "film's_largest_move_Å": 1.2, "lesser_sites_passed": 3}, {"top_eV": 4.16, "neighbours_at_the_top_Å": "O 1.87, O 2.08, O 2.20, O 2.31, Hf 2.61, O 2.85", "next_site_eV": 3.01, "neighbours_there_Å": "O 1.99, O 2.03, O 2.11, O 2.15, O 2.30, Hf 2.51", "guest_moves_Å": 1.7, "film's_largest_move_Å": 0.9}], "film's_bonds_changed_at_the_end": {"broken": {"Al–O": 7, "Hf–O": 4}, "made": {"Al–O": 8, "Hf–O": 9}}, "lasting_change_in_the_film_eV": 1.61}}, "cell 2": {"search": "6 paths that a learned potential proposed, 446 pulls and 19 bands met 192 sites and 41 converged saddles, in 16,876 force calls, of which the last 4,908 gained little or nothing.", "r²SCAN": {"first_site": {"film's_bonds_changed": {"broken": {"Al–O": 6, "Hf–O": 1}, "made": {"Al–O": 4, "Hf–O": 2}}, "neighbours_Å": "O 1.99, O 2.06, O 2.06, Hf 2.64", "guest's_Bader_charge_e": 0.73, "cell's_moment_μB": 2.0, "guest's_Hirshfeld_moment_μB": 1.3, "highest_filled_level": {"over_the_film's_valence_edge_eV": 2.72, "share_on_the_guest": 0.61}, "lowest_empty_level": {"over_the_film's_valence_edge_eV": 3.73, "share_on_the_guest": 0.34}, "film's_strain_energy_eV": 3.17, "atoms_within_3.6_Å_of_the_guest_xyz": "O 0.93 -1.53 -0.86; O -0.77 1.14 1.53; O -1.51 1.04 -0.94; Hf 1.04 2.18 1.08; Hf -0.97 -2.45 -1.04; O -2.53 -1.40 -0.02; Hf 0.22 2.00 -2.12; O -0.43 -2.79 1.02; Hf 2.66 -0.75 -1.68; O 0.01 -0.76 3.22; O -1.81 -1.17 -2.51; Al -3.04 -0.13 -1.32; O 2.29 -1.58 1.84; O 1.54 2.90 -0.73; Hf -2.33 2.42 0.52; O -0.04 0.33 -3.41; O 2.17 1.07 -2.44; Al 1.73 -0.36 3.07; O -0.53 3.49 0.70; O 3.60 -0.17 0.02"}, "highest_top": {"distance_from_the_lowest_site_Å": 6.3, "film's_bonds_changed_since_then": {"broken": {"Al–O": 7, "Hf–O": 3}, "made": {"Al–O": 7, "Hf–O": 2}}, "neighbours_Å": "O 2.01, O 2.03, O 2.19, Al 2.44, Al 2.51, O 2.62, O 2.62", "guest's_Bader_charge_e": 0.12, "cell's_moment_μB": 2.0, "guest's_Hirshfeld_moment_μB": 1.33, "highest_filled_level": {"over_the_film's_valence_edge_eV": 3.55, "share_on_the_guest": 0.44}, "lowest_empty_level": {"over_the_film's_valence_edge_eV": 4.52, "share_on_the_guest": 0.36}, "film's_strain_energy_eV": 7.13, "atoms_within_3.6_Å_of_the_guest_xyz": "O 0.98 1.60 -0.73; O 0.14 -0.49 -1.97; O -0.16 -2.16 0.31; Al -0.93 -0.34 2.23; Al -1.43 2.06 0.06; O -2.52 -0.62 -0.32; O 2.32 -1.03 -0.65; Al 1.64 0.55 -2.12; Al 1.51 -2.53 0.08; O -0.11 1.25 2.71; O 0.72 -1.06 2.76; Al -2.03 -2.33 0.10; Al -1.39 -1.06 -2.64; Al 1.33 2.92 0.40; O -1.49 2.70 -1.62; O -1.88 -2.10 2.06; O 2.28 2.20 1.68"}, "hops": [{"top_eV": 3.31, "top_is": "the highest point of a pull or a band, as no saddle converged", "neighbours_at_the_top_Å": "O 1.99, O 2.11, O 2.13, O 2.18, O 2.44, Hf 2.55, Hf 2.74", "next_site_eV": 1.78, "neighbours_there_Å": "O 1.87, O 2.00, O 2.28, O 2.49, Hf 2.66, Hf 2.67", "guest_moves_Å": 1.6, "film's_largest_move_Å": 1.1, "lesser_sites_passed": 6}, {"top_eV": 3.05, "top_is": "the highest point of a pull or a band, as no saddle converged", "neighbours_at_the_top_Å": "O 2.13, O 2.17, O 2.18, O 2.33, Hf 2.55, Hf 3.33", "next_site_eV": 0.18, "neighbours_there_Å": "O 2.06, O 2.07, O 2.15, Hf 2.59, O 2.60", "guest_moves_Å": 1.7, "film's_largest_move_Å": 1.0, "lesser_sites_passed": 1}, {"top_eV": 2.53, "neighbours_at_the_top_Å": "O 2.10, O 2.16, O 2.20, O 2.26, Al 2.53, O 2.53, Al 2.56, Hf 2.71", "next_site_eV": 0.83, "neighbours_there_Å": "O 2.00, O 2.03, O 2.15, Al 2.77, Hf 2.81, O 2.86, Al 3.23", "guest_moves_Å": 1.7, "film's_largest_move_Å": 1.4, "lesser_sites_passed": 5}, {"top_eV": 3.56, "neighbours_at_the_top_Å": "O 2.01, O 2.03, O 2.19, Al 2.44, Al 2.51, O 2.62, O 2.62", "next_site_eV": 2.16, "neighbours_there_Å": "O 1.98, O 2.09, O 2.27, O 2.28, Al 2.41, Al 2.52", "guest_moves_Å": 5.4, "film's_largest_move_Å": 1.3, "lesser_sites_passed": 7}, {"top_eV": 3.51, "neighbours_at_the_top_Å": "O 1.90, O 2.00, O 2.27, O 2.39, Al 2.43", "next_site_eV": 1.56, "neighbours_there_Å": "O 2.05, O 2.18, O 2.24, O 2.29, O 2.42, Al 2.62, Hf 3.56", "guest_moves_Å": 3.0, "film's_largest_move_Å": 1.3, "lesser_sites_passed": 5}, {"top_eV": 3.27, "neighbours_at_the_top_Å": "O 2.13, O 2.15, O 2.19, O 2.33, Al 2.46, Al 2.72", "next_site_eV": 3.17, "neighbours_there_Å": "O 2.06, O 2.09, O 2.35, Al 2.43, O 2.67, Al 2.88", "guest_moves_Å": 1.1, "film's_largest_move_Å": 0.9}], "film's_bonds_changed_at_the_end": {"broken": {"Al–O": 5, "Hf–O": 7}, "made": {"Al–O": 7, "Hf–O": 4}}, "lasting_change_in_the_film_eV": 0.18}}}, "doubts": ["Some of these results are doubtful; see the notes after them."], "notes_on_the_results": {"doubts": ["The highest top in cell 1 is the highest point of a pull or a band, as no saddle converged, so it's rough, and more often too high than too low.", "In cell 1 the guest leaves the film damaged, so a lower way probably exists, which may be a collective one.", "In the single step over the highest top in cell 1, one of the film's atoms moves 1.9 Å, and the guest only 0.1 Å. That may be what frees the guest, or a lower chain may avoid it."]}, "run_times": ["further relaxations at one charge, in r²SCAN at the searches' cutoff, in our DFT code, 2 runs (113 atoms): 107 to 154 s each on one H100.", "a stretch of the search for hops, in r²SCAN at the searches' cutoff, in our DFT code, 6 runs (113 atoms): 525 to 1,475 s each on one H100.", "searches for saddles and their ends with a learned potential, and not DFT, 4 runs (113 atoms): 603 to 932 s each on one shared H100.", "saddles from proposed paths, in r²SCAN at the searches' cutoff, in our DFT code, 2 runs (113 atoms): 243 to 309 s each on one H100.", "single points in r²SCAN, with the search for lower states, in our DFT code, 8 runs (112 to 113 atoms): 233 to 2,805 s each on 8 vCPUs (AMD EPYC 9755).", "single points in r²SCAN, then r²SCAN+rVV10, then PBEsol, with the search for lower states, in our DFT code, 6 runs (113 atoms): 328 to 986 s each on 8 vCPUs (AMD EPYC 9755).", "single points in HSE06, then DD-PBE0, with the search for lower states, in our DFT code, 6 runs (113 atoms): 42 to 114 s each on one H100.", "relaxations of the film with the guest taken out, in r²SCAN at the searches' cutoff, in our DFT code, 2 runs (112 atoms): 384 to 442 s each on 4 vCPUs (AMD EPYC 9755).", "bands that could complete a lower chain, in r²SCAN at the searches' cutoff, in our DFT code (113 atoms): 146 s on one H100."]}